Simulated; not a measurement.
{"material": "amorphous SiO₂/largely crystalline HfO₂ with an oxide layer of 50% Dy and 50% Hg", "family": "dipole layers between amorphous silica and largely crystalline hafnia", "design": {"dopant": "Hg", "codopant": "Dy", "share": 50}, "added_cations_1e14_per_cm2": {"Dy": 3.63, "Hg": 3.63}, "method": "Learned potentials made this structure. NEP89 quenched the two films, and PET-MAD relaxed them, and then, with every mass set to 25 u, melted the middle of the stack at 5000 K, held it at 3200 K for 4.5 ps, cooled it to 1400 K in 9 ps and then to 100 K, and relaxed it. r²SCAN in our DFT code at 500 eV (PAW, Γ point, dipole correction) then relaxed it for up to 12 steps, towards 0.12 eV/Å. Atoms tagged 0 stayed where the potentials put them, and those tagged 2 moved as one body. The undoped stacks' and crystalline oxides' values were calculated beforehand in our DFT code, with the same PAW files. A threshold shift is the vacuum step of a blank, which is the same stack with a layer of HfO₂, less this stack's. The learned potential is poor for open 4f shells, so it melted Y in place of Dy, and only the DFT relaxation tells the two apart. There Dy is trivalent, with its 4f electrons held in the core, so their levels are left out of the gap.", "check_against_measurements": "This method missed its check: for six elements, differences between mean shifts were 0.32 V off, where 0.25 was allowed and predicting no change gives 0.44. That supports a large change's direction, and not its size. The other quantities are unchecked. Measured with Dy alone, in other stacks: about −0.25 V from a 1 nm cap, of which an unknown share reached the interface (Van Elshocht et al., Journal of Vacuum Science and Technology B 27, 209, 2009). No measured shift was compared for Hg.", "limits": "There is no silicon channel, gate metal or fixed charge, and the layer was put at the interface by hand. The potentials have no explicit long-range electrostatics. PET-MAD's energies favour large dipoles more than r²SCAN's do, so it probably exaggerates differences between layers. The slab's free faces can set its gap. The melt's height is fixed by an assumed volume for each oxide, which the added thickness mostly repeats.", "note": "This is one small glass. Its step scatters from glass to glass by 0.6 to 1.2 V, depending on the layer, so only the mean of many is a prediction. A state's shares are as our DFT code divides it among the atoms, and another division would give other shares.", "caution": "Some of these results are doubtful; see the notes after them.", "zero_of_the_shifts": "The blank only adds HfO₂ to HfO₂, which should shift nothing, yet its vacuum step lies 0.26 ± 0.05 V from that of the stack with no layer, for an unknown cause. So the zero of these shifts is unsure by about that much, and those from the blank were mostly more negative than the measured ones.", "left_out_of_the_mean_because": "the gap was under 0.2 eV", "r2SCAN": {"vacuum_step_hafnia_less_silica_eV": 0.821, "slab_gap_eV": 0.058, "highest_filled_state_shares": {"O": 0.95, "Si": 0.0, "Hf": 0.04, "Hg": 0.0, "Dy": 0.0}, "lowest_empty_state_shares": {"O": 0.5, "Si": 0.02, "Hf": 0.02, "Hg": 0.46, "Dy": 0.01}, "threshold_shift_V": -2.465, "largest_force_left_eV_per_angstrom": 1.161, "dopants": {"Dy": {"effective_coordination_number": 5.23, "oxygen_bond_angstrom": 2.234, "share_of_its_oxygens_on_Si": 0.38, "share_of_its_oxygens_on_Hf": 0.69}, "Hg": {"effective_coordination_number": 3.29, "oxygen_bond_angstrom": 2.211, "share_of_its_oxygens_on_Si": 0.36, "share_of_its_oxygens_on_Hf": 0.64}}, "Si_O_Si_bridges": 44, "oxygens_on_one_Si": 8, "O_O_bonds": 0}, "structure_from_the_learned_potentials": {"cell_angstrom": [10.5, 10.5, 29.0], "elements": "O O O O O O Si Si Si O O O Si O Si Si Si Si O O O O O Si O O O Si O O Si O O O Si O O O Si O O Si O O O O O Si Si O Si O O O O O Si O O Si O Si O Si Si Si O O Si O O O O Hf Hf O Hf Hf O O Hf O O O Hf O O O O O O O Hf O Hf O O O O O Hf Hf O O O Hf Hf Hf O Hf O Hf O O O Hf O Hf O O O O O Hf O O O O O Hf O O Hf O Hf O O O Hf O O Hf Hf O Hg O O Dy O O O Dy Hg Hg O O Dy O Dy Hg O O", "tags": "110011000000110100011000011101011011011011000001000010111000010101010111122221121222212121222121212221222112111121121212212111122212111111112212111111111111111111", "positions_angstrom": [[10.352, 5.112, 12.636], [2.662, 4.772, 9.871], [2.245, 6.961, 5.914], [9.739, 0.756, 5.128], [2.041, 0.301, 11.322], [7.195, 10.153, 10.08], [4.377, 3.445, 6.696], [8.325, 4.834, 6.476], [2.793, 5.748, 6.842], [3.972, 4.904, 6.063], [1.731, 2.239, 8.766], [9.006, 8.667, 5.455], [3.628, 0.058, 11.564], [4.274, 1.218, 12.571], [6.05, 4.673, 8.704], [8.069, 0.339, 11.314], [5.438, 9.182, 6.532], [8.047, 7.608, 6.252], [8.058, 1.578, 6.898], [2.906, 2.756, 11.224], [5.093, 6.765, 12.768], [2.16, 9.079, 7.665], [0.265, 2.458, 6.704], [9.608, 6.411, 8.487], [4.755, 3.789, 8.256], [6.99, 3.745, 9.596], [2.63, 6.989, 13.265], [0.603, 10.022, 11.245], [3.973, 8.956, 5.856], [8.276, 4.253, 11.64], [6.451, 1.424, 6.776], [7.502, 1.842, 11.35], [3.663, 3.671, 13.665], [10.213, 9.863, 7.335], [9.771, 4.736, 11.166], [0.352, 3.664, 10.533], [1.187, 9.284, 5.257], [5.337, 5.808, 9.608], [4.078, 2.878, 12.368], [9.506, 5.06, 7.588], [9.564, 5.946, 10.065], [10.32, 4.224, 14.03], [5.422, 9.258, 8.175], [1.712, 4.614, 7.314], [3.032, 2.526, 6.582], [6.487, 8.022, 6.126], [5.645, 2.652, 6.064], [3.689, 6.012, 9.634], [9.346, 2.083, 6.038], [3.34, 6.514, 8.155], [2.411, 8.58, 6.129], [6.914, 4.845, 7.323], [7.816, 10.193, 12.759], [8.411, 7.38, 7.861], [0.574, 9.324, 9.809], [9.722, 0.43, 11.198], [1.908, 3.336, 10.096], [0.404, 7.352, 8.258], [8.251, 6.157, 5.539], [1.647, 2.975, 7.336], [6.047, 0.08, 5.972], [3.768, 7.508, 12.248], [5.942, 1.275, 8.309], [7.021, 3.341, 11.151], [10.173, 9.781, 5.714], [5.802, 10.436, 9.236], [8.738, 3.546, 5.554], [4.534, 0.126, 10.226], [0.667, 8.96, 8.278], [5.535, 3.462, 11.81], [0.616, 9.057, 12.526], [6.924, 2.967, 17.754], [8.87, 3.527, 14.466], [1.997, 4.465, 22.34], [8.994, 4.459, 22.346], [0.245, 0.324, 22.048], [0.25, 7.048, 23.442], [7.226, 8.505, 19.649], [5.507, 9.394, 20.222], [7.248, 5.574, 22.061], [9.145, 9.364, 16.718], [7.248, 0.325, 22.055], [5.499, 5.905, 23.872], [0.229, 3.045, 21.857], [3.746, 1.796, 23.441], [10.336, 9.573, 15.036], [1.995, 0.656, 23.858], [3.102, 10.089, 15.19], [5.494, 3.093, 23.826], [5.608, 4.315, 20.068], [2.005, 8.348, 23.804], [3.764, 8.298, 21.853], [0.241, 1.797, 23.44], [7.541, 9.7, 18.031], [3.755, 7.051, 23.441], [6.243, 5.183, 14.919], [9.0, 8.346, 23.818], [2.827, 9.686, 17.957], [2.001, 5.909, 23.864], [1.988, 3.095, 23.807], [5.5, 9.71, 22.337], [0.34, 8.331, 19.708], [8.996, 0.65, 23.866], [3.749, 0.325, 22.046], [5.505, 8.347, 23.816], [6.705, 0.993, 17.083], [4.362, 9.451, 16.536], [5.5, 4.46, 22.349], [1.888, 9.745, 20.245], [3.611, 8.784, 19.65], [0.3, 1.664, 19.343], [7.34, 4.671, 19.07], [5.491, 0.65, 23.864], [8.979, 4.308, 20.13], [7.097, 6.628, 19.187], [7.244, 1.797, 23.448], [3.717, 7.544, 15.736], [8.996, 9.71, 22.339], [1.245, 7.238, 16.587], [9.003, 5.903, 23.87], [3.754, 3.046, 21.86], [6.342, 2.121, 15.366], [3.752, 5.572, 22.056], [1.478, 0.71, 18.104], [2.683, 2.356, 18.023], [0.092, 9.554, 18.06], [9.976, 6.84, 18.82], [8.987, 3.094, 23.824], [7.242, 3.043, 21.863], [1.998, 9.714, 22.333], [9.024, 9.19, 20.263], [0.246, 5.571, 22.055], [2.946, 6.698, 17.445], [1.984, 4.333, 20.274], [7.316, 3.803, 15.772], [8.582, 0.756, 16.147], [2.247, 7.277, 19.344], [8.863, 7.51, 16.174], [0.34, 3.571, 19.632], [4.554, 7.842, 18.109], [0.244, 8.296, 21.856], [7.252, 7.05, 23.448], [10.009, 6.084, 16.982], [7.254, 8.295, 21.858], [4.058, 3.269, 19.232], [3.403, 7.171, 10.697], [8.265, 4.971, 17.178], [10.029, 1.181, 14.656], [0.53, 4.358, 17.761], [0.337, 5.156, 15.226], [0.792, 2.929, 14.031], [4.144, 5.645, 14.525], [7.238, 6.717, 13.595], [9.276, 8.117, 13.137], [4.973, 0.499, 17.728], [6.189, 9.813, 15.716], [1.801, 3.422, 16.218], [3.362, 4.962, 16.574], [1.791, 8.493, 14.713], [5.97, 0.331, 13.874], [0.836, 1.423, 16.367], [3.885, 9.152, 12.312]]}, "structure_after_r2SCAN": {"cell_angstrom": [10.5, 10.5, 29.0], "elements": "O O O O O O Si Si Si O O O Si O Si Si Si Si O O O O O Si O O O Si O O Si O O O Si O O O Si O O Si O O O O O Si Si O Si O O O O O Si O O Si O Si O Si Si Si O O Si O O O O Hf Hf O Hf Hf O O Hf O O O Hf O O O O O O O Hf O Hf O O O O O Hf Hf O O O Hf Hf Hf O Hf O Hf O O O Hf O Hf O O O O O Hf O O O O O Hf O O Hf O Hf O O O Hf O O Hf Hf O Hg O O Dy O O O Dy Hg Hg O O Dy O Dy Hg O O", "tags": "110011000000110100011000011101011011011011000001000010111000010101010111122221121222212121222121212221222112111121121212212111122212111111112212111111111111111111", "positions_angstrom": [[10.312, 5.206, 12.592], [2.689, 4.818, 9.908], [2.245, 6.961, 5.914], [9.739, 0.756, 5.128], [1.966, 0.33, 11.394], [7.142, 10.145, 10.038], [4.377, 3.445, 6.696], [8.325, 4.834, 6.476], [2.793, 5.748, 6.842], [3.972, 4.904, 6.063], [1.731, 2.239, 8.766], [9.006, 8.667, 5.455], [3.571, 0.115, 11.55], [4.269, 1.254, 12.555], [6.05, 4.673, 8.704], [7.989, 0.264, 11.309], [5.438, 9.182, 6.532], [8.047, 7.608, 6.252], [8.058, 1.578, 6.898], [2.978, 2.742, 11.152], [5.235, 7.039, 12.991], [2.16, 9.079, 7.665], [0.265, 2.458, 6.704], [9.608, 6.411, 8.487], [4.755, 3.789, 8.256], [6.95, 3.705, 9.608], [2.677, 6.961, 13.178], [0.553, 9.997, 11.263], [3.973, 8.956, 5.856], [8.332, 4.139, 11.605], [6.451, 1.424, 6.776], [7.422, 1.772, 11.446], [3.576, 3.674, 13.632], [10.213, 9.863, 7.335], [9.772, 4.73, 11.139], [0.402, 3.69, 10.538], [1.187, 9.284, 5.257], [5.374, 5.834, 9.575], [4.092, 2.917, 12.347], [9.506, 5.06, 7.588], [9.544, 5.939, 10.051], [10.266, 4.3, 13.965], [5.422, 9.258, 8.175], [1.712, 4.614, 7.314], [3.032, 2.526, 6.582], [6.487, 8.022, 6.126], [5.645, 2.652, 6.064], [3.733, 6.04, 9.637], [9.346, 2.083, 6.038], [3.34, 6.514, 8.155], [2.411, 8.58, 6.129], [6.914, 4.845, 7.323], [7.663, 9.983, 12.681], [8.411, 7.38, 7.861], [0.576, 9.384, 9.791], [9.648, 0.373, 11.251], [1.944, 3.362, 10.075], [0.404, 7.352, 8.258], [8.251, 6.157, 5.539], [1.647, 2.975, 7.336], [6.047, 0.08, 5.972], [3.877, 7.586, 12.291], [5.942, 1.275, 8.309], [7.023, 3.293, 11.16], [10.173, 9.781, 5.714], [5.753, 10.446, 9.226], [8.738, 3.546, 5.554], [4.473, 0.146, 10.206], [0.667, 8.96, 8.278], [5.562, 3.51, 11.869], [0.562, 8.911, 12.45], [6.916, 3.019, 17.746], [8.829, 3.665, 14.476], [1.838, 4.659, 22.25], [8.835, 4.653, 22.256], [0.086, 0.517, 21.958], [0.091, 7.242, 23.351], [7.074, 8.625, 19.607], [5.338, 9.548, 20.088], [7.089, 5.768, 21.971], [9.09, 9.295, 16.686], [7.089, 0.519, 21.965], [5.34, 6.099, 23.782], [0.07, 3.239, 21.767], [3.587, 1.989, 23.351], [10.338, 9.644, 15.003], [1.836, 0.849, 23.768], [3.041, 10.108, 15.081], [5.335, 3.287, 23.735], [5.442, 4.5, 20.004], [1.846, 8.542, 23.714], [3.605, 8.491, 21.763], [0.082, 1.991, 23.35], [7.43, 9.668, 17.866], [3.596, 7.244, 23.35], [6.051, 5.216, 15.088], [8.842, 8.54, 23.728], [2.833, 9.875, 17.915], [1.842, 6.102, 23.774], [1.83, 3.289, 23.717], [5.342, 9.904, 22.246], [0.148, 8.519, 19.621], [8.838, 0.844, 23.776], [3.591, 0.519, 21.956], [5.346, 8.541, 23.726], [6.748, 1.097, 17.068], [4.257, 9.484, 16.471], [5.341, 4.653, 22.259], [1.722, 9.897, 20.107], [3.453, 8.857, 19.619], [0.137, 1.823, 19.256], [7.186, 4.822, 19.05], [5.333, 0.844, 23.774], [8.876, 4.554, 20.032], [6.942, 6.757, 19.156], [7.085, 1.99, 23.358], [3.604, 7.581, 15.673], [8.837, 9.903, 22.249], [1.098, 7.35, 16.45], [8.844, 6.097, 23.78], [3.595, 3.24, 21.77], [6.43, 2.126, 15.328], [3.593, 5.766, 21.966], [1.394, 0.833, 18.132], [2.573, 2.469, 18.014], [0.023, 9.766, 17.958], [9.614, 7.372, 18.312], [8.829, 3.287, 23.734], [7.083, 3.237, 21.773], [1.84, 9.908, 22.243], [8.872, 9.39, 20.163], [0.088, 5.765, 21.965], [2.771, 6.78, 17.382], [1.833, 4.535, 20.162], [7.261, 3.889, 15.773], [8.581, 0.714, 16.177], [1.984, 7.426, 19.219], [8.725, 7.491, 15.526], [0.2, 3.704, 19.639], [4.366, 7.888, 18.067], [0.085, 8.49, 21.765], [7.094, 7.244, 23.357], [9.893, 6.099, 16.814], [7.095, 8.488, 21.768], [3.936, 3.39, 19.212], [3.604, 7.199, 10.733], [8.12, 5.141, 17.137], [10.002, 1.253, 14.706], [0.405, 4.53, 17.698], [0.356, 5.234, 15.132], [0.714, 2.988, 13.976], [4.029, 5.636, 14.504], [6.779, 7.422, 14.59], [9.101, 8.392, 13.338], [4.945, 0.628, 17.398], [6.118, 9.614, 15.537], [1.718, 3.5, 16.204], [3.239, 5.044, 16.528], [1.743, 8.478, 14.575], [5.746, 0.368, 13.939], [0.799, 1.523, 16.339], [3.821, 9.221, 12.317]]}, "notes_on_the_results": {"known_limit": "Where our DFT code holds a lanthanide's 4f shell in the core, it uses pslibrary's PAW files with an added f projector. That projector was set by agreement with VASP, so a repeat in VASP isn't wholly independent. "}, "run_times": ["melt and quench of 2 cells with the learned potential PET-MAD, 64 runs (162 atoms): 2,277 to 5,205 s each on 4 vCPUs (AMD EPYC, Intel Xeon).", "r²SCAN relaxation in our DFT code, 122 runs (162 atoms): 187 to 1,549 s each on 16 vCPUs (AMD EPYC, Intel Xeon).", "HSE06 single point in our DFT code, 3 runs (162 atoms): 560 to 1,473 s each on 16 vCPUs (AMD EPYC, Intel Xeon)."]}